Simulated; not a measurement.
{"material": "amorphous Zn₆₇Ga₁₇Hf₁₆ oxide", "family": "amorphous oxide semiconductors", "design": {"base": "Zn", "second": "Ga", "second_percent": 17, "third": "Hf", "third_percent": 16, "fourth": null, "fourth_percent": 0}, "nominal_atomic_percent": {"Ga": 7.57, "Hf": 7.13, "O": 55.46, "Zn": 29.84}, "method": "One cell of this glass, which learned potentials quenched from the melt and DFT then relaxed. One cell's values scatter about the glass's. Springs kept the hot anions from pairing. So fast a quench leaves more disorder than a real glass has, and the composition may really crystallise or unmix. VASP then calculated the cells in r²SCAN+rVV10 at one k-point, without spin. A cell counts as relaxed if no force is over 0.15 eV/Å. A learned potential proposes how the ions follow a strain or a field, and directions in which it slides are pinned. That can leave one cell's modulus a fifth too high. The moduli are Voigt's averages, an upper bound. Neighbours are counted within 1.32 times the cation's usual distance to its three nearest anions, and their means are over the cations. The mean bond length averages each kind of bond's median. The formation energy is from the elements' crystals and molecules, whose runs had their own cutoff and k-meshes, with no correction. The electrons' responses are plain r²SCAN's. ε∞ is from our DFT code, by perturbation theory on a 3×3×3 mesh, with the cells as VASP had relaxed them. The ions' part of κ is VASP's, with Born charges from a finite field at one k-point. The spectrum is VASP's, of independent electrons on a 3×3×3 mesh, with the empty bands raised by HSE06's shift. Tauc's line is fitted where α is 30,000 to 200,000 per cm, and no gap is given where it ends well below the cells' lowest transitions. The index is at 633 nm, from our DFT code's ε∞, with that spectrum's dispersion.", "check_against_measurements": {"summary": "Against measurements on dense films and bulk glasses of oxides and oxynitrides, this method's mean error, and its root-mean-square error in a change, were: density 1% low and 5% (45 cases); Young's modulus 18% low and 21% (29 cases); index 1% high and 3% (34 cases); dielectric constant κ 3% low and 37% (76 cases); Tauc gap 13% low and 23% (31 cases, and 1 with no value). Over amorphous materials of all sorts, they were 1% high and 2% for 50 bond lengths, and 1% high and 13% for 53 coordination numbers. No formation energy or thermal conductivity was compared. Those cases had ε∞ from VASP's finite field at one k-point, so the index and κ with our DFT code's ε∞ haven't been compared with measurements.", "properties": {"density": {"bar": "met", "least_change_taken_as_resolved": "12%"}, "Young's modulus": {"bar": "missed, with an error in a change of 21% (23% among films), against a bar of 11% and 64% for predicting no change", "least_change_taken_as_resolved": "26%"}, "refractive index": {"bar": "missed, with an error in a change of 4.1% among films, against a bar of 3.5% and 19% for predicting no change", "least_change_taken_as_resolved": "7%"}, "dielectric constant κ": {"bar": "missed, with an error in a change of 37% (45% among films), against a bar of 15% and 90% for predicting no change", "least_change_taken_as_resolved": "57%"}, "mean bond length": {"bar": "missed, with an error in a change of 2.7% among films, against a bar of 2% and 22% for predicting no change", "least_change_taken_as_resolved": "4%"}, "mean coordination number": {"bar": "missed, with an error in a change of 13% (15% among films), against a bar of 10% and 69% for predicting no change", "least_change_taken_as_resolved": "17%"}}}, "atoms_in_the_cell": {"Ga": 6, "Hf": 8, "O": 55, "Zn": 30}, "density_g_per_cm3": 5.891, "youngs_modulus_gpa": 69.841, "mean_coordination": 4.25, "mean_bond_length_angstrom": 1.968, "formation_energy_ev_per_atom": -2.076, "static_dielectric_constant": 10.635, "refractive_index": 1.957, "bulk_modulus_gpa": 86.966, "shear_modulus_gpa": 25.561, "electronic_dielectric_constant": 3.697, "hse06_gap_between_levels_at_gamma_ev": 2.926, "failures": [], "structure_from_the_learned_potential": {"cubic_cell_side_angstrom": 11.009, "positions_angstrom": {"Ga": [[1.216, 2.005, 9.66], [8.971, 8.145, 0.14], [10.995, 4.629, 9.154], [0.906, 8.487, 10.307], [3.406, 10.766, 3.254], [0.12, 6.302, 1.671]], "Hf": [[5.433, 3.517, 0.995], [2.877, 7.292, 2.184], [6.805, 7.13, 5.641], [5.032, 8.979, 7.983], [2.891, 3.712, 6.368], [10.543, 3.063, 1.42], [9.759, 10.777, 9.269], [5.039, 0.066, 0.42]], "O": [[1.706, 7.605, 5.858], [7.635, 2.502, 7.702], [3.54, 3.167, 1.549], [7.595, 6.824, 0.201], [6.838, 8.084, 7.773], [5.63, 1.591, 10.19], [0.834, 1.9, 0.448], [10.67, 7.342, 0.209], [8.885, 9.196, 1.574], [4.652, 7.275, 1.341], [7.303, 3.688, 11.006], [4.412, 4.324, 10.346], [5.857, 10.796, 7.532], [3.45, 6.308, 3.889], [9.095, 8.821, 9.462], [9.84, 5.039, 1.959], [10.85, 6.326, 8.527], [1.121, 4.504, 5.577], [7.474, 5.307, 8.315], [1.633, 8.47, 8.624], [8.216, 0.679, 10.024], [0.772, 7.233, 3.139], [1.605, 3.844, 9.555], [10.249, 1.716, 5.463], [2.106, 1.922, 6.778], [6.095, 1.72, 1.714], [3.381, 9.976, 6.923], [9.178, 1.731, 1.796], [5.1, 8.214, 5.996], [3.769, 3.557, 4.64], [4.639, 3.452, 7.561], [5.922, 4.834, 2.366], [0.723, 3.245, 2.969], [6.172, 10.091, 1.642], [9.908, 4.005, 7.778], [2.885, 8.999, 3.485], [2.394, 1.038, 4.012], [2.893, 1.252, 9.531], [1.852, 5.708, 1.273], [2.904, 5.477, 7.394], [10.859, 1.367, 8.629], [3.323, 0.045, 1.416], [0.284, 10.235, 10.505], [2.318, 8.374, 0.478], [6.889, 7.499, 3.681], [0.338, 10.082, 5.501], [9.938, 3.988, 10.557], [4.793, 7.165, 9.132], [8.224, 10.684, 3.891], [9.176, 10.497, 7.328], [6.197, 5.279, 5.59], [4.827, 9.74, 9.924], [5.037, 0.04, 4.095], [0.404, 10.518, 2.572], [8.763, 7.209, 6.188]], "Zn": [[9.439, 10.851, 5.408], [1.494, 6.719, 7.639], [1.392, 9.266, 6.875], [9.277, 5.808, 7.374], [1.355, 0.03, 1.014], [6.629, 0.531, 3.142], [8.699, 8.63, 7.531], [0.025, 3.248, 4.723], [6.356, 6.691, 1.946], [9.589, 10.864, 2.358], [8.239, 3.697, 9.204], [2.662, 2.753, 3.181], [6.773, 6.764, 9.34], [9.613, 2.196, 7.223], [4.077, 8.094, 10.694], [3.473, 7.922, 5.115], [0.788, 9.137, 3.812], [1.117, 0.863, 5.388], [6.464, 4.006, 7.078], [2.573, 4.251, 0.26], [7.73, 1.767, 0.504], [2.902, 0.514, 7.824], [4.298, 2.596, 9.241], [7.427, 9.09, 2.79], [5.021, 10.891, 5.879], [8.485, 5.11, 0.577], [4.159, 5.369, 8.763], [1.423, 6.103, 4.638], [6.813, 1.025, 8.628], [4.924, 4.963, 4.058]]}}, "structure_relaxed_by_dft": {"cubic_cell_side_angstrom": 10.973, "positions_angstrom": {"Ga": [[1.224, 1.992, 9.623], [8.93, 8.123, 0.14], [0.014, 4.637, 9.131], [0.892, 8.445, 10.273], [3.388, 10.736, 3.245], [0.093, 6.268, 1.69]], "Hf": [[5.44, 3.504, 0.951], [2.853, 7.26, 2.187], [6.789, 7.112, 5.628], [4.981, 8.945, 7.987], [2.884, 3.695, 6.348], [10.51, 3.069, 1.433], [9.713, 10.747, 9.228], [5.023, 0.09, 0.43]], "O": [[1.691, 7.596, 5.816], [7.605, 2.484, 7.658], [3.554, 3.127, 1.509], [7.555, 6.801, 0.203], [6.782, 8.028, 7.716], [5.608, 1.629, 10.171], [0.83, 1.905, 0.452], [10.619, 7.294, 0.206], [8.848, 9.164, 1.582], [4.626, 7.212, 1.34], [7.32, 3.676, 10.951], [4.422, 4.338, 10.301], [5.843, 10.728, 7.525], [3.435, 6.265, 3.889], [9.05, 8.788, 9.417], [9.764, 5.018, 2.015], [10.829, 6.335, 8.488], [1.099, 4.481, 5.601], [7.443, 5.293, 8.289], [1.669, 8.439, 8.606], [8.18, 0.679, 10.002], [0.764, 7.197, 3.148], [1.646, 3.83, 9.478], [10.189, 1.734, 5.431], [2.088, 1.907, 6.779], [6.09, 1.714, 1.698], [3.364, 9.902, 6.909], [9.154, 1.726, 1.839], [5.13, 8.32, 5.898], [3.761, 3.517, 4.623], [4.617, 3.433, 7.535], [5.94, 4.789, 2.355], [0.756, 3.309, 2.954], [6.133, 10.044, 1.641], [9.858, 3.999, 7.789], [2.886, 8.959, 3.474], [2.337, 1.039, 3.97], [2.892, 1.214, 9.512], [1.826, 5.679, 1.263], [2.958, 5.506, 7.296], [10.804, 1.374, 8.605], [3.304, 0.056, 1.403], [0.265, 10.199, 10.458], [2.287, 8.363, 0.507], [6.882, 7.453, 3.667], [0.325, 10.063, 5.5], [9.975, 4.018, 10.571], [4.766, 7.152, 9.121], [8.177, 10.647, 3.895], [9.121, 10.49, 7.296], [6.158, 5.27, 5.578], [4.823, 9.723, 9.905], [5.015, 0.091, 4.073], [0.403, 10.438, 2.559], [8.748, 7.198, 6.145]], "Zn": [[9.402, 10.824, 5.385], [1.514, 6.695, 7.596], [1.368, 9.235, 6.867], [9.244, 5.805, 7.352], [1.35, 0.017, 1.008], [6.618, 0.566, 3.142], [8.639, 8.622, 7.497], [10.967, 3.265, 4.684], [6.338, 6.656, 1.941], [9.561, 10.82, 2.355], [8.21, 3.676, 9.165], [2.666, 2.744, 3.144], [6.744, 6.744, 9.316], [9.573, 2.193, 7.197], [4.058, 8.09, 10.689], [3.477, 7.882, 5.108], [0.791, 9.085, 3.832], [1.096, 0.885, 5.375], [6.442, 3.982, 7.041], [2.579, 4.246, 0.247], [7.732, 1.76, 0.523], [2.921, 0.501, 7.786], [4.249, 2.599, 9.218], [7.373, 9.064, 2.795], [5.064, 10.63, 5.815], [8.472, 5.107, 0.58], [4.18, 5.352, 8.698], [1.426, 6.058, 4.63], [6.763, 1.021, 8.601], [4.916, 4.92, 4.025]]}}, "run_times": ["r²SCAN response to a field in our DFT code, 4 runs (99 to 101 atoms): 29 to 33 s each on one H100."]}